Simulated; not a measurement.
{"formula": "Fr3IF2", "space_group": "Immm", "property": "refractive index and optical absorption", "method": {"name": "r²SCAN with spin–orbit coupling, by independent particles, with the shift that would give HSE06's gap without the coupling, and without excitons, local fields or phonons", "program": "dft", "known_error": "In our tests it missed 15 measured gaps of compounds of Tl, Pb or Bi by 0.4 eV on average, mostly too low, and eight refractive indices were 4% too high."}, "notes": ["Each transition is smeared by 0.1 eV, which limits how well an onset is placed.", "The onsets rest on HSE06's gap, which is too narrow in such halides, and leave out excitons, which lower a real edge and so take back part of that error. In our tests on five, that gap lay from 1.5 eV under the measured edge of absorption to 0.3 above it.", "The remaining notes are on the crystal's structure and ground state.", "Nearly all the compounds of Fr from which the hull is built are copies of like elements' compounds, so a missing competing phase is likelier than usual.", "The gap of a halide in r²SCAN+rVV10 is typically 25 to 35% too narrow, by our tests.", "With spin–orbit coupling a gap in r²SCAN+rVV10 is usually too narrow, so it needn't be nearer the real one than the gap without."], "structure": {"cell": {"a": 5.166, "b": 6.036, "c": 14.973}, "sites": [["Fr", "2a", 0, 0, 0], ["Fr", "4j", 0.5, 0, 0.2871], ["I", "2c", 0.5, 0.5, 0], ["F", "4i", 0, 0, 0.1935]], "relaxed_in": "r²SCAN+rVV10", "starting_structure": "a guess, made by putting other elements into another crystal's structure, with its cell estimated from like compounds, by learned potentials and a fit to DFT's volumes"}, "values": {"refractive_index_at_long_wavelengths": 1.68, "electronic_permittivity": 2.83, "refractive_index_at_589_nm": 1.71, "refractive_index_at_589_nm_by_polarisation": {"along a": 1.72, "along b": 1.72, "along c": 1.7}, "birefringence_at_long_wavelengths": 0.018, "birefringence_at_589_nm": 0.021, "abbe_number": 33, "onset_of_direct_absorption_at_1_per_μm_eV": 4.52, "onset_above_band_gap_eV": 0.12, "onset_of_direct_absorption_at_10_per_μm_eV": 5.61, "direct_absorption_at_589_nm_per_μm": 0, "efficiency_of_an_ideal_solar_cell_0.5_μm_thick_by_direct_absorption_percent": 0.0}, "ground_state": {"method": "r²SCAN+rVV10", "program": "dft", "energy_above_hull_meV_per_atom": 30, "magnetic_order": "none"}, "notes_on_the_results": {"notes": ["Every transition is moved up by 0.45 eV, which without the coupling would make the least direct gap 4.74 eV, as in HSE06. The coupling narrows r²SCAN's least direct gap by 0.33 eV, to 3.96 eV, which the shift makes 4.41 eV. It narrows r²SCAN's band gap by 0.33 eV, and the same change turns the 4.74 eV in HSE06 into 4.41 eV.", "Some polarisation reaches 1 per μm at 4.46 eV, and at 4.63 eV all of them do, a spread of 0.17 eV. By axis, it is first reached at 4.46 eV along a, 4.50 eV along b and 4.63 eV along c.", "Up to 11 eV, the mean ε₂, smoothed by 0.1 eV, has a peak of 2.4 at 8.0 eV.", "Without the coupling, by the same functional and shift, absorption would reach 1 per μm at 4.82 eV, which is 0.08 eV above its band gap of 4.74 eV; the spread between polarisations would be 0.17 eV; the index at 589 nm would be 1.70; the Abbe number would be 35.2; a film's efficiency would be 0.0%."]}, "run_times": {"this_property": ["r²SCAN single point, 2 runs (6 atoms): 15 s (48 k-points) and 20 s (200 k-points) on 4 vCPUs (Intel Xeon).", "r²SCAN single point with band energies, 2 runs (6 atoms, 48 k-points): 10 s (bands at 8 k-points) and 20 s (bands at 62 k-points) on 4 vCPUs (Intel Xeon).", "HSE06 single point with band energies (6 atoms, 32 k-points, bands at 4 k-points): 19 s on 16 vCPUs (Intel Xeon).", "r²SCAN+SOC single point with band energies (6 atoms, 48 k-points, with a search for the band edges over many further k-points): 1.9 min on 16 vCPUs (Intel Xeon).", "r²SCAN+SOC single point with independent-particle optics (6 atoms, 64 k-points, 4,096-point k-mesh for the optics, 80 empty bands): 19 min on 32 vCPUs (Intel Xeon).", "r²SCAN single point with independent-particle optics (6 atoms, 64 k-points, 4,096-point k-mesh for the optics, 40 empty bands): 3.2 min on 16 vCPUs (Intel Xeon).", "r²SCAN single point with independent-particle optics (6 atoms, 72 k-points, 40 empty bands, k·p interpolation between the k-points): 2.2 min on 4 vCPUs (Intel Xeon).", "Together these used 12 vCPU-hours."]}}